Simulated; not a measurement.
{"formula": "C20H12Cl2N2", "space_group": "P-1", "property": "band gap", "method": {"name": "HSE06, without phonons or spin–orbit coupling, but for the values that name the coupling", "program": "dft", "known_error": ""}, "notes": ["Coordinates of k are in the reciprocal axes of the conventional cell."], "values": {"band_gap_eV": 3.27, "gap_type": "indirect", "valence_top_at": "Γ", "conduction_bottom_at": "zone-boundary point k = (0.5, 0, 0)", "least_direct_gap_eV": 3.38, "least_direct_gap_at": "Γ", "band_gap_with_spin_orbit_eV": 3.27}, "structure": {"cell": {"a": 5.902, "b": 11.762, "c": 11.522, "alpha": 104.67, "beta": 90.41, "gamma": 97.46}, "sites": [["C", "2i", 0.0217, 0.1764, 0.4012], ["C", "2i", 0.0357, 0.2752, 0.8169], ["C", "2i", 0.0756, 0.9402, 0.3081], ["C", "2i", 0.1141, 0.8148, 0.2678], ["C", "2i", 0.1342, 0.0293, 0.6478], ["C", "2i", 0.1609, 0.9113, 0.5997], ["C", "2i", 0.1599, 0.583, 0.226], ["C", "2i", 0.187, 0.1458, 0.9346], ["C", "2i", 0.2318, 0.1482, 0.3575], ["C", "2i", 0.2132, 0.2485, 0.8931], ["C", "2i", 0.1873, 0.4631, 0.2118], ["C", "2i", 0.2576, 0.0297, 0.312], ["C", "2i", 0.3227, 0.6732, 0.2991], ["C", "2i", 0.3499, 0.1266, 0.0123], ["C", "2i", 0.3709, 0.4351, 0.2675], ["C", "2i", 0.4078, 0.3319, 0.932], ["C", "2i", 0.425, 0.6871, -0.0073], ["C", "2i", 0.4661, 0.4758, 0.6615], ["C", "2i", 0.4567, 0.79, 0.9529], ["C", "2i", 0.4893, 0.3582, 0.6459], ["H", "2i", 0.0358, 0.0808, 0.9087], ["H", "2i", 0.0635, 0.3949, 0.1557], ["H", "2i", 0.2775, 0.0975, 0.6486], ["H", "2i", 0.2756, 0.6214, 0.9631], ["H", "2i", 0.3197, 0.8873, 0.5607], ["H", "2i", 0.3735, 0.2173, 0.3601], ["H", "2i", 0.3264, 0.0485, 0.0467], ["H", "2i", 0.3219, 0.5006, 0.6195], ["H", "2i", 0.4204, 0.006, 0.2778], ["H", "2i", 0.3668, 0.2881, 0.5913], ["H", "2i", 0.4258, 0.413, 0.9027], ["H", "2i", 0.3925, 0.343, 0.2555], ["N", "2i", -0.0134, 0.6116, 0.1665], ["N", "2i", 0.2934, 0.7885, 0.3194], ["Cl", "2i", 0.0157, 0.6758, 0.5426], ["Cl", "2i", 0.2579, 0.8127, 0.8517]], "relaxed_in": "r²SCAN+rVV10", "starting_structure": "a measured one from the Crystallography Open Database"}, "ground_state": {"method": "r²SCAN+rVV10", "program": "dft", "energy_above_hull_meV_per_atom": 290, "band_gap_eV": 2.6, "magnetic_order": "none"}, "notes_on_the_results": {"notes": ["Spin–orbit coupling doesn't change the gap in r²SCAN on this structure, and so is taken not to change HSE06's.", "The remaining notes are on the crystal's structure and ground state.", "Its volume ends 6% smaller than in the measured structure from which it began. The calculation leaves out thermal and zero-point expansion."]}, "run_times": {"this_property": ["HSE06 single point with band energies (72 atoms, 12 k-points, bands at 4 k-points): 56 s on 32 vCPUs (Intel Xeon).", "r²SCAN single point, 2 runs (72 atoms): 14 s (16 k-points) and 52 s (60 k-points) on 16 vCPUs (Intel Xeon).", "r²SCAN single point with band energies, 2 runs (72 atoms, 16 k-points): 36 s (bands at 23 k-points) and 54 s (bands at 86 k-points) on 16 vCPUs (Intel Xeon).", "r²SCAN+SOC single point with band energies (72 atoms, 16 k-points, with a search for the band edges over many further k-points): 45 s on 16 vCPUs (Intel Xeon).", "Together these used 83 vCPU-minutes.", "Of these, the runs added for a study of the band edges with spin–orbit coupling (methods run: r²SCAN, r²SCAN+SOC) used 54 vCPU-minutes.", "A calculation may also rest on runs that weren't added for it."]}}